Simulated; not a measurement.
{"formula": "Ba3O2", "space_group": "I4_1md", "property": "relaxed structure and formation energy", "method": {"name": "r²SCAN+rVV10", "program": "dft", "known_error": "On compounds with a large volume per atom in our tests, it missed measured formation enthalpies by 0.06 eV per atom and volumes by 1.7% on average. Its competing phases and elements may have used any of our builds. Put on one zero, their energies agreed within 0.13 meV per atom in nine of ten, but about one magnetic run in fifty ended in another state."}, "notes": ["A learned potential took the relaxation's first steps, and DFT finished it. No distortion of lower symmetry was looked for, except any that an order of spins or orbitals brings, so the crystal may be unstable against one.", "A label such as Ba1 counts that element's sites, in the structure's order.", "The formation energy is relative to bcc Ba and O₂ molecules.", "Its gap is called direct or indirect in the zone of the magnetic cell, which is twice as large as the crystal's primitive cell and folds its bands.", "r²SCAN+rVV10 can choose the wrong magnetic order, or give one to a crystal that really has none."], "caution": "Some of these results are doubtful; see the notes after them.", "values": {"formation_energy_eV_per_atom": -2.191, "cohesive_energy_eV_per_atom": 4.67, "band_gap_eV": 0.23, "gap_is_direct": false, "least_direct_gap_eV": 0.41, "density_g_per_cm3": 4.06, "volume_Å3_per_atom": 36.32, "magnetic_order": "antiferromagnetic", "kind_of_order_is_decided_in_this_method": true, "net_moment_μB_per_formula_unit": 0.0, "dimensions_of_bonding": 3, "is_polar": true, "nearest_neighbours_Å": {"Ba–O": 2.53}, "neighbours": {"Ba1": "2 O at 2.53 Å (124° apart)", "Ba2": "3 O (2 at 2.53 and 1 at 2.55 Å) [BaO₃, with angles of 82 and 107°]", "O": "4 Ba (3 at 2.53 and 1 at 2.55 Å)"}, "shortest_distances_of_other_pairs_Å": {"Ba–Ba": 3.69}, "energy_above_hull_meV_per_atom": null}, "structure": {"cell": {"a": 7.785, "c": 11.985}, "sites": [["Ba", "4a", 0, 0, 0], ["Ba", "8b", 0, 0.2368, 0.69], ["O", "8b", 0, 0.2858, 0.9003]], "relaxed_in": "r²SCAN+rVV10", "before_relaxation": {"source": "a calculated one from the Alexandria database", "space_group": "I4_1md", "cell": {"a": 7.938, "c": 12.198}, "sites": [["Ba", "4a", 0, 0, 0], ["Ba", "8b", 0, 0.2333, 0.688], ["O", "8b", 0, 0.2832, 0.8974]]}}, "notes_on_the_results": {"notes": ["The energy above the hull has no value, since the competing phases weren't searched for spins that no one atom holds, which could lower them too. Nor were the elements, so the formation energy may be too low. The crystal's state without spin lies at least 85 meV per atom above the hull, by our list of measured and predicted phases in the same method, and perhaps much more.", "The spin density's absolute value adds up to 0.94 μB per formula unit, and the moments within atomic spheres, without their signs, to 0.03. Before it's relaxed, this state lies 10.8 meV per atom below the one without spin. Another pattern of the spins is too close in energy to rank, so the pattern is in doubt, and with it the bands near the Fermi level. DFT often gives a crystal a spread spin that the real one lacks, so that spin, and any gap that it opens, may not be real.", "In its magnetic order, a distortion shifts atoms by up to 0.02 Å, which is averaged out in the structure that is given."]}, "run_times": {"relaxation_and_ground_state": ["The learned potential PET-MAD, first guess at the structure, which DFT may not use (10 atoms): 12 s on 4 vCPUs (AMD EPYC).", "r²SCAN+rVV10 single point, 21 runs: from 9 s (10 atoms, 32 k-points, light settings) to 3.8 min (20 atoms, 32 k-points, spin-polarised, light settings) on 4 vCPUs, summing to 41 min.", "r²SCAN+rVV10 single point, 3 runs (20 atoms, 128 k-points, spin-polarised): 4.3 to 6.5 min each on 16 vCPUs (Intel Xeon), summing to 15 min.", "r²SCAN+rVV10 relaxation, 5 runs: from 6 s (10 atoms, 5×5×5 k-mesh, 2 steps) to 92 s (20 atoms, 75 k-points, spin-polarised, 6 steps) on 16 vCPUs, summing to 3.1 min.", "r²SCAN+rVV10 relaxation (20 atoms, 36 k-points, spin-polarised, 2 steps): 97 s on 4 vCPUs (Intel Xeon).", "r²SCAN+rVV10 single point with band energies, 2 runs (20 atoms, 128 k-points, spin-polarised): 93 s (bands at 33 k-points) and 3.5 min (bands at 48 k-points) on 16 vCPUs (Intel Xeon).", "Together these used 9.1 vCPU-hours."]}}